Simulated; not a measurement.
{"formula": "CoRuIr2O8", "space_group": "Cmmm", "property": "band gap", "method": {"name": "HSE06, without phonons or spin–orbit coupling", "program": "dft", "known_error": "In our tests on 44 magnetic insulators of 3d metals, HSE06 missed the measured gap, mostly an edge of absorption, by 0.7 eV on average, and was usually too wide."}, "notes": ["Whether the gap is direct is judged in the zone of the magnetic cell, which is twice as large as the crystal's primitive cell and folds its bands.", "HSE06 with spin–orbit coupling isn't set up here for magnets.", "Spin–orbit coupling, which is left out, may change this gap.", "An atomic sphere holds only a third to three quarters of a 4d or 5d ion's spin.", "The remaining notes are on the crystal's structure and ground state.", "The magnetic orders were compared without spin–orbit coupling, which is strong on Ru and Ir, and can change which is lowest.", "r²SCAN+U can choose the wrong magnetic order, or give one to a crystal that really has none."], "caution": "Some of these results are doubtful; see the notes after them.", "values": {"band_gap_eV": 0.5, "gap_type": "indirect", "least_direct_gap_eV": 0.54, "band_gap_with_spin_orbit_eV": null, "sizes_of_the_largest_moments_within_atomic_spheres_μB": {"Co": 2.44, "Ru": 1.07, "Ir": 0.72}}, "structure": {"cell": {"a": 6.325, "b": 6.389, "c": 6.233}, "sites": [["Co", "2a", 0, 0, 0], ["Ru", "2d", 0, 0, 0.5], ["Ir", "4l", 0, 0.5, 0.2485], ["O", "4i", 0, 0.3088, 0], ["O", "4j", 0, 0.3076, 0.5], ["O", "8o", 0.1984, 0, 0.2603]], "relaxed_in": "r²SCAN+U (U = 2.3 eV on Co)", "starting_structure": "a calculated one from the Alexandria database"}, "ground_state": {"method": "r²SCAN+U", "program": "dft", "energy_above_hull_meV_per_atom": 0, "band_gap_eV": 0.0, "band_gap_with_spin_orbit_eV": 0.0, "magnetic_order": "antiferromagnetic"}, "notes_on_the_results": {"notes": ["HSE06 can hold up moments and open a false gap in a compound of a 4d or 5d metal that is really a metal, as many ruthenates and molybdates are.", "The structure was relaxed as a metal's, since r²SCAN+U leaves it no gap.", "The remaining notes are on the crystal's structure and ground state.", "The crystal comes out as a metal with its U, which suits insulators: a U favours moments, and an order of charges or orbitals that would open a gap can be missed.", "Spin–orbit coupling takes the ground state's density of states at the Fermi level from 0.14 to 0.32 per eV per atom."]}, "run_times": {"this_property": ["HSE06 single point with band energies, 3 runs (24 atoms, 72 k-points, spin-polarised): from 3.0 min (bands at 4 k-points) to 3.7 min (bands at 8 k-points) on 16 vCPUs (AMD EPYC), summing to 10 min.", "PBEsol+U single point, 6 runs (24 atoms, 16 k-points, spin-polarised): 13 to 18 s each on 4 vCPUs (AMD EPYC), summing to 92 s.", "PBEsol+U search for the lowest filling of the orbitals (24 atoms, 16 k-points, spin-polarised, light settings): 3.3 min on 4 vCPUs (AMD EPYC).", "Together these used 3.0 vCPU-hours."]}}